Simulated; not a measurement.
{"formula": "GaAl3P4", "space_group": "P-43m", "property": "point defect", "of": {"defect": "interstitial H"}, "method": {"name": "r²SCAN supercell at one k-point, searched from several starting structures in PBEsol, corrected for its size, and set against HSE06's band edges, with the energies of the states that are stable or nearly so from a larger supercell of 96 atoms", "program": "VASP 6.6.1, with our DFT code for the band edges and the permittivity, and pydefect 0.10.1 for the correction", "known_error": "Hydrogen's levels were 0.07 eV from measured ones on average in eight semiconductors; formation energies were 0.5 eV off for Schottky and Frenkel pairs, nearly all in halides, and a like calculation of neutral oxygen vacancies was 0.8 eV off; those tests had no larger supercell."}, "notes": ["H₂ is taken as no richer than at 1000 K and 1 bar, and all else is at 0 K.", "Only its likeliest places were calculated, so a lower one may have been missed. Only the nearest neighbours are listed, so longer bonds may be left out.", "The remaining notes are on the crystal's structure and ground state.", "The gap in r²SCAN is typically 20 to 30% too narrow, by our tests."], "structure": {"cell": {"a": 5.474}, "sites": [["Ga", "1a", 0, 0, 0], ["Al", "3c", 0, 0.5, 0.5], ["P", "4e", 0.2502, 0.2502, 0.2502]], "relaxed_in": "r²SCAN", "starting_structure": "an ordered model of a disordered alloy, made by putting other elements into a structure from the Materials Project or the Crystallography Open Database and relaxing it with the learned potential PET-OMat"}, "values": {"host_band_gap_eV": 2.31, "stable_charges": [1, -1], "transition_levels": [{"charges": "+1/-1", "above_valence_band_eV": 1.33, "below_conduction_band_eV": 0.98}], "formation_energy_with_fermi_level_at_valence_band_top_eV": {"+1": 0.91, "0": 2.75, "-1": 3.57}, "formation_energy_with_fermi_level_in_mid_gap_eV": 2.06, "growth_for_these_energies": {"favours_the_defect": "most", "chemical_potentials_from_elements_at_0_K_eV": {"H": -0.71}, "in_equilibrium_with": ["H₂ gas at 1000 K and 1 bar"]}}, "ground_state": {"method": "r²SCAN", "program": "our DFT code", "energy_above_hull_meV_per_atom": 3, "magnetic_order": "none"}, "notes_on_the_results": {"notes": ["Charges from +1 to −1 were calculated, in a supercell of 48 atoms whose images lie 9.5 Å apart. There, at one mean-value k-point, away from Γ, VASP relaxed 13 defect structures with PBEsol, and then, with r²SCAN, the best at each charge that the defect held. A relaxation stops, often at its first step in the second functional, once it is predicted to gain under 4 meV more in the first or 8 meV in the second, and that gain is counted. One that runs out of steps may have up to 50 meV left. The size correction (after Kumagai and Oba) uses a static permittivity of 10.0.", "Aligned by the mean electrostatic potential, HSE06's valence-band top lies 0.30 eV below r²SCAN's, and its conduction-band bottom 0.07 eV above r²SCAN's, whose gap is 1.94 eV with the supercell's settings. Unless it is said below, a deep level stays put while those edges move, so its depth changes by that edge's shift.", "With r²SCAN, VASP also relaxed the states that are stable or nearly so in a larger supercell, of 96 atoms whose images lie 13.4 Å apart, and corrected them likewise. That changed their energies by −0.02 eV at +1, −0.02 eV at 0 and −0.03 eV at −1. The results include those changes, while the structures and any other state's energy are the first cell's. Counting from the valence-band top, the first cell alone gave (+1/−1) at 1.34 eV.", "The level (+1/−1) takes more than one electron at once (negative U), and there the charge 0 lies 0.51 eV higher.", "At a charge of +1, it has 1 P at 1.42 Å. At a charge of −1, it has 3 Al at 1.95 to 2.12 Å."]}, "run_times": {"this_property": ["Our DFT code, r²SCAN single point (8 atoms, 54 k-points): 3 s on 4 vCPUs (AMD EPYC 9R45).", "Our DFT code, HSE06 single point with band energies (8 atoms, 54 k-points, bands at 1 k-point): 11 s on 16 vCPUs (AMD EPYC).", "Our DFT code, r²SCAN single point with band energies (8 atoms, 108 k-points, bands at 4 k-points): 4 s on 4 vCPUs (AMD EPYC).", "Our DFT code, r²SCAN DFPT Γ-point phonons, permittivity and Born charges with their ground state (8 atoms, 5×5×5 k-mesh, 5×5×5 k-mesh for the density and further k-points of its own for the field's response): 39 s on 4 vCPUs (Intel Xeon 6975P-C).", "pydefect, finite-size charge corrections, 15 runs: 1 to 2 s each on 4 vCPUs (AMD EPYC), summing to 29 s.", "Its runs, timed or not, include those on the perfect crystal, and any on an element, but not those behind its hull of competing phases."]}}